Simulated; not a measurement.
{"formula": "Zr4Te5Se", "space_group": "C2/m", "property": "band gap", "method": {"name": "HSE06, without phonons or spin–orbit coupling, but for the values that name the coupling", "program": "dft", "known_error": "In our tests HSE06 closed several narrow gaps, of up to 0.3 eV, and an optical one of 0.75 eV. A zero can also be false where the real crystal has a lower symmetry."}, "notes": ["The calculation keeps the crystal's symmetry, so it could miss a gap that needs orbitals or charges to order, or atoms to pair."], "structure": {"cell": {"a": 17.542, "b": 3.952, "c": 8.027, "beta": 102.26}, "sites": [["Zr", "4i", 0.1532, 0, 0.5735], ["Zr", "4i", 0.4994, 0, 0.7227], ["Te", "2a", 0, 0, 0], ["Te", "4i", 0.3283, 0, 0.6844], ["Te", "4i", 0.3337, 0, 0.16], ["Se", "2c", 0, 0, 0.5]], "relaxed_in": "r²SCAN+rVV10", "starting_structure": "a calculated one from the Alexandria database"}, "values": {"band_gap_eV": 0.0, "band_gap_with_spin_orbit_eV": 0.0}, "ground_state": {"method": "r²SCAN+rVV10", "program": "dft", "energy_above_hull_meV_per_atom": 77, "band_gap_eV": 0.0, "band_gap_with_spin_orbit_eV": 0.0, "magnetic_order": "none"}, "notes_on_the_results": {"notes": ["When HSE06 is made self-consistent with spin–orbit coupling, there is still no gap."]}, "run_times": {"this_property": ["HSE06 single point with band energies (10 atoms, 64 k-points, bands at 7 k-points): 38 s on 16 vCPUs (AMD EPYC).", "r²SCAN+SOC single point with band energies (10 atoms, 108 k-points, with a search for the band edges over many further k-points): 36 s on 16 vCPUs (AMD EPYC).", "HSE06+SOC single point with band energies (10 atoms, 64 k-points, bands at 5 k-points): 3.4 min on 32 vCPUs (AMD EPYC).", "r²SCAN single point (10 atoms, 36 k-points): 8 s on 4 vCPUs (AMD EPYC).", "r²SCAN single point (10 atoms, 405 k-points): 14 s on 16 vCPUs (AMD EPYC).", "r²SCAN single point with band energies (10 atoms, 200 k-points, bands at 239 k-points): 19 s on 16 vCPUs (AMD EPYC).", "Together these used 2.3 vCPU-hours."]}}